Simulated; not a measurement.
{"formula": "KSbTe2S6", "space_group": "R3", "property": "relaxed structure and formation energy", "method": {"name": "r²SCAN+rVV10", "program": "dft"}, "notes": ["A learned potential took the relaxation's first steps, and DFT finished it. No distortion of lower symmetry was looked for, except any that an order of spins or orbitals brings, so the crystal may be unstable against one.", "The values with spin–orbit coupling rest on a further run, with no atom moved. All the others leave it out.", "The hull is built from a list of measured and predicted phases of these elements, in the same method. Most of those were relaxed by a learned potential and then loosely by DFT, which in a few left the potential's cell as it was.", "A label such as Te1 counts that element's sites, in the structure's order.", "The formation energy is relative to bcc K, rhombohedral Sb, trigonal Te and orthorhombic S₈.", "Our list of phases has no other structure of this formula, so none was compared.", "The gap in r²SCAN+rVV10 is typically 20 to 30% too narrow, by our tests.", "With spin–orbit coupling a gap in r²SCAN+rVV10 is usually too narrow, so it needn't be nearer the real one than the gap without."], "structure": {"cell": {"a": 6.855, "c": 21.112}, "sites": [["K", "3a", 0, 0, 0], ["Sb", "3a", 0, 0, 0.4704], ["Te", "3a", 0, 0, 0.26], ["Te", "3a", 0, 0, 0.7893], ["S", "9b", 0.0043, 0.4313, 0.0604], ["S", "9b", 0.0287, 0.691, 0.8835]], "relaxed_in": "r²SCAN+rVV10", "before_relaxation": {"source": "a calculated one from the Alexandria database", "space_group": "R3", "cell": {"a": 6.929, "c": 21.954}, "sites": [["K", "3a", 0, 0, 0], ["Sb", "3a", 0, 0, 0.4718], ["Te", "3a", 0, 0, 0.2569], ["Te", "3a", 0, 0, 0.7909], ["S", "9b", 0.0063, 0.4335, 0.0641], ["S", "9b", 0.0298, 0.6949, 0.8831]]}}, "values": {"formation_energy_eV_per_atom": -0.292, "energy_above_hull_meV_per_atom": 59, "cohesive_energy_eV_per_atom": 3.01, "band_gap_eV": 1.25, "gap_is_direct": false, "least_direct_gap_eV": 1.32, "density_g_per_cm3": 3.53, "volume_Å3_per_atom": 28.64, "magnetic_order": "none", "formation_energy_with_spin_orbit_eV_per_atom": -0.282, "band_gap_with_spin_orbit_eV": 1.1, "least_direct_gap_with_spin_orbit_eV": 1.15, "dimensions_of_bonding": 3, "is_polar": true, "nearest_neighbours_Å": {"Te–S": 2.36, "Sb–S": 2.58, "K–S": 3.21}, "neighbours": {"K": "6 S (3 at 3.21 and 3 at 3.32 Å) [KS₆ octahedron, angles 71 to 105°]", "Sb": "6 S (3 at 2.58 and 3 at 2.99 Å)", "Te1": "3 S at 2.36 Å [TeS₃ trigonal pyramid]", "Te2": "3 S at 2.45 Å [TeS₃ trigonal pyramid]", "S1": "1 Te at 2.45 Å, 1 Sb at 2.58 Å (Te–S–Sb 104°) and 1 K at 3.21 Å", "S2": "1 Te at 2.36 Å, 1 Sb at 2.99 Å and 1 K at 3.32 Å"}, "lowest_mixture_of_other_formulas": [{"formula": "S", "share_of_atoms": 0.35}, {"formula": "K2Sb4S7", "space_group": "C2/c", "share_of_atoms": 0.325, "formation_energy_eV_per_atom": -0.669, "structure_is_from": "the Materials Project"}, {"formula": "Te", "share_of_atoms": 0.175}, {"formula": "K2TeS3", "space_group": "P2_1/c", "share_of_atoms": 0.15, "formation_energy_eV_per_atom": -0.886, "structure_is_from": "the Materials Project"}], "energy_above_that_mixture_meV_per_atom": 59}, "notes_on_the_results": {"notes": ["Through its 6 S, Sb shares corners with 6 Te. Through its 3 S, each Te shares corners with 3 Sb. That count leaves out K.", "No moments survive from a start with parallel spins.", "The band gap is indirect, from Γ to a point near k = (0, 0.14, 0.5). At their nearest, the two edges' k-points lie 0.21 Å⁻¹ apart. The least direct gap lies at a point near k = (0.01, 0.05, 0.35). Here k is in the reciprocal axes of the conventional cell."], "on_the_method": {"known_error": "On compounds with a large volume per atom in our tests, it missed measured formation enthalpies by 0.06 eV per atom and volumes by 1.7% on average. Its competing phases and elements may have used any of our builds. Put on one zero, their energies agreed within 0.13 meV per atom in nine of ten, but about one magnetic run in fifty ended in another state."}}, "run_times": {"relaxation_and_ground_state": ["The learned potential PET-MAD, first guess at the structure, which DFT may not use (10 atoms): 14 s on 4 vCPUs (AMD EPYC).", "r²SCAN+rVV10 single point, 2 runs (10 atoms): 8 s (25 k-points) and 23 s (50 k-points, spin-polarised) on 4 vCPUs (Intel Xeon).", "r²SCAN+rVV10 relaxation, 2 runs (10 atoms): 10 s (196 k-points, 2 steps) and 19 s (50 k-points, 11 steps) on 16 vCPUs (Intel Xeon).", "r²SCAN+rVV10 single point with band energies, 3 runs (10 atoms, 50 k-points): from 22 s (bands at 23 k-points) to 32 s (bands at 37 k-points) on 4 vCPUs (Intel Xeon), summing to 80 s.", "r²SCAN+rVV10+SOC single point with band energies, 2 runs (10 atoms, 25 k-points): 11 s (bands at 10 k-points) and 11 s (with a search for the band edges over many further k-points) on 16 vCPUs (Intel Xeon).", "Together these used 22 vCPU-minutes."]}}